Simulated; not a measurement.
{"formula": "Zr3Pd4Bi2Sb2", "space_group": "I-42m", "property": "Bader charges", "method": {"name": "r²SCAN, with Bader's analysis of the density", "program": "our DFT code", "known_error": "In our tests on over 100 crystals, our DFT code's and VASP's mean charges of an element differed by 0.01 e in the median, and by about 0.3 e at most, in perchlorates, where our DFT code's match a calculation with all the electrons."}, "notes": ["A Bader charge is not an oxidation state: in a salt it's usually smaller, and in an alloy it also counts how the atoms share the space.", "Our own script averages the atoms' charges, and gives any maximum of the density on a bond between two like atoms of a non-metal or metalloid to those atoms.", "The values leave out spin–orbit coupling.", "The remaining notes are on the crystal's structure and ground state.", "Without spin–orbit coupling, the gap in r²SCAN of a compound of Pb, Bi or Po can be far wider than the real one, as it is in PbTe and Bi₂Te₃."], "values": {"mean_charges_e": {"Zr": 1.68, "Pd": -1.0, "Bi": -0.3, "Sb": -0.21}, "mean_basin_volumes_Å3": {"Zr": 15.4, "Pd": 23.1, "Bi": 32.4, "Sb": 28.3}}, "structure": {"cell": {"a": 6.389, "c": 12.739}, "sites": [["Zr", "2a", 0, 0, 0], ["Zr", "4d", 0, 0.5, 0.25], ["Pd", "8i", 0.2383, 0.2383, 0.1331], ["Bi", "4c", 0, 0.5, 0], ["Sb", "4e", 0, 0, 0.2604]], "relaxed_in": "r²SCAN", "starting_structure": "a calculated one from the Open Quantum Materials Database"}, "ground_state": {"method": "r²SCAN", "program": "our DFT code", "energy_above_hull_meV_per_atom": 0, "magnetic_order": "none"}, "run_times": {"this_property": ["Our DFT code, r²SCAN single point with Bader charges (11 atoms, 147 k-points): 25 s on 4 vCPUs (AMD EPYC)."]}}